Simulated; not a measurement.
{"property": "adsorption energy", "adsorbate": "SiH(NMe2)3", "adsorbate_name": "tris(dimethylamino)silane", "adsorbate_formula": "C6H19N3Si", "surface": "α-cristobalite SiO₂(101) with 4.9 single silanols per nm²", "series": ["Adsorption of the dimethylaminosilanes on α-cristobalite SiO₂(101) with 4.9 single silanols per nm², changing the number of amino groups", "Adsorption of SiH(NMe2)3 on hydroxylated crystalline oxides, changing the oxide", "Adsorption of SiH(NMe2)3 on hydroxylated SiO₂, changing its form and face", "Adsorption of SiH(NMe2)3 on the metals, nitrides and oxides that meet in selective deposition, changing the surface", "Adsorption of SiH(NMe2)3 on α-cristobalite SiO₂(101), changing how the surface is ended"], "definition": "The energy of the slab with one adsorbate, less those of the relaxed clean slab and the free adsorbate, so that a negative one means binding. It has no zero-point, thermal or spin–orbit term.", "method": "Plane-wave PAW DFT, with a dipole correction and Gaussian smearing of 0.01 eV, extrapolated to none. r²SCAN+rVV10 relaxed the slabs at a cutoff of 570 eV with the Γ point. rev-vdW-DF2, RPBE-D3, HSE06-D3 and ωB97M-V are self-consistent single points on those structures, at 510 eV (570 for ωB97M-V). D3 is the dftd3 library's, with zero damping for RPBE and Becke–Johnson damping for HSE06. The free adsorbate is in a box, at Γ, relaxed from a conformer that the learned potential OrbMol chose. The DFT code's cutoffs are the middle of a smooth edge, and its single points have its search for lower electronic states. The slab's runs have no spin, and that with the adsorbate was tested for a magnetic state.", "slab": "The slab was cut from the bulk crystal, with two sheets of tetrahedra. Its lowest layers are held at the bulk's places, and their cut bonds are capped with H. Its top was annealed with the learned potential PET-MAD-S 1.6, and r²SCAN+rVV10 then chose among several forms. Its cell has 64 O, 32 Si and 16 H, and one adsorbate on one side, which is 0.61 per nm².", "search": "The learned potential PET-MAD with D3 and another learned potential proposed poses from 240 starts and 48 further moves. DFT took a few steps in 10 trials, and went on to relax 5. The search was for the whole molecule, and didn't look for its reactions, whose products may lie much lower. Starts were put in contact, so a barrier may lie between the gas and a structure here.", "known_errors": "Against 14 measured energies of small molecules on hydroxylated silica, r²SCAN+rVV10 failed our check. It missed them by 0.51 eV on average (95% of their mean), mostly binding too strongly, and changes between like cases by 0.30 eV (326%). The other methods' errors in the energies were 83% in rev-vdW-DF2, 78% in RPBE-D3, 101% in HSE06-D3 and 93% in ωB97M-V. All but one of those cases set a powder against the best site of a small patch of glass, which has deep hollows and strained Si. They leave out additions across a Si–O bond, by a rule made after the first results. On quartz, the one crystal, r²SCAN+rVV10's error was 5%. None of those adsorbates had Si. In 76 adsorptions of molecules on silicon and, less often, its oxide and nitride, mostly weak ones, the mean differences from our values corrected to CCSD(T) were 8% (0.05 eV) for r²SCAN+rVV10, 10% for rev-vdW-DF2, 12% for ωB97M-V, 15% for RPBE-D3 and 17% for HSE06-D3. In 70 random cases, two searches that were at least as thorough as this one differed by over 0.05 eV in five (by up to 1.2 eV, or about 50%), and in a sixth only one of them found a minimum with the molecule whole. So a lower structure is missed in a few per cent or more. In 25 cases, 1.3 to 2 times the area moved the energy by 0.02 eV on average (1%), and 0.19 at most. In 27 cases on nine crystalline faces, a slab half as thick again moved it by 0.01 eV on average (1%) and 0.08 at most, but on rutile TiO₂(110) the thickness moved it by up to 0.3 eV (12%).", "notes": ["Relaxed again without the adsorbate, the slab ended 0.04 eV below its first form in r²SCAN+rVV10, and the energies count from that lower one."], "adsorption_energy_eV": {"r²SCAN+rVV10": -0.96, "rev-vdW-DF2": -0.86, "RPBE-D3": -0.88, "HSE06-D3": -0.99, "ωB97M-V": -0.96}, "agreement": "The 5 functionals agree on the sign. They span 0.13 eV, or 14% of r²SCAN+rVV10's value.", "log10_of_the_desorption_rate_per_s": {"about": "Only an estimate, which takes the binding energy for the barrier. Its prefactor of 1e16 per second is assumed, and could be off by two or three powers of ten. Each 0.1 eV of error in the energy is about another, and r²SCAN+rVV10 mostly binds too strongly, so the true rate is probably higher, and may lie outside the range. A reaction may come first.", "150 °C": {"r²SCAN+rVV10": 5, "range_over_the_functionals": [4, 6]}, "300 °C": {"r²SCAN+rVV10": 8, "range_over_the_functionals": [7, 8]}}, "in_r²SCAN+rVV10": {"geometry": {"about": "A bond here is a distance within 0.4 Å of the sum of two covalent radii, or 0.3 Å with H.", "binding": "No atom of it is within bonding distance of the surface. It accepts 1 hydrogen bond.", "hydrogen_bonds_ang": [{"surface O–H···N": 1.62}], "height_of_its_lowest_C_over_the_outermost_O_ang": 1.56, "its_most_changed_bonds_free_and_adsorbed_ang": {"Si–N": [[1.713, 1.768], [1.716, 1.706], [1.718, 1.71]], "C–N": [[1.448, 1.47], [1.446, 1.465], [1.447, 1.451], [1.446, 1.449]], "C–H": [[1.101, 1.091], [1.091, 1.099], [1.097, 1.093], [1.098, 1.094]]}, "largest_move_in_the_slab_but_for_H_ang": {"O": 1.45}, "shortest_distance_to_its_periodic_images_ang": 6.41}, "parts_of_the_energy_eV": {"straining_the_slab": 0.23, "straining_the_adsorbate": 0.1, "between_its_periodic_images_without_the_slab": 0.0, "joining_the_two_in_those_shapes": -1.29}, "rVV10's_term_within_the_whole_eV": -0.49, "bader_charges_e": {"net_on_the_adsorbate's_atoms": 0.11, "at_its_closest_bonds_before_and_after": {"surface H (which had bonds to 1 O)": [0.63, 0.63], "adsorbate N (which had bonds to 2 C and 1 Si)": [-1.54, -1.48]}}, "dipole_of_the_free_adsorbate_debye": 0.69, "shift_of_the_vacuum_level_on_adsorption_eV": -0.54, "structure": {"about": "In Å, from the slab's nearest atom, with z along the outward normal.", "cell_ang": [[12.857, 0.0, 0.0], [-2.052, 12.692, 0.0], [0.0, 0.0, 29.0]], "adsorbate": ["Si 2.45 0.89 0.84", "H 2.82 0.38 -0.50", "C 1.27 -1.52 1.17", "N 1.03 -0.07 1.26", "C 0.30 0.25 2.49", "H 1.86 -1.88 2.03", "H 1.82 -1.75 0.26", "H 0.32 -2.05 1.14", "H 0.19 1.32 2.61", "H 0.82 -0.15 3.37", "H -0.70 -0.21 2.46", "C 0.64 3.04 0.71", "N 1.96 2.52 1.01", "C 2.94 3.58 1.14", "H -0.07 2.23 0.54", "H 0.65 3.67 -0.19", "H 0.27 3.66 1.53", "H 3.04 4.15 0.20", "H 3.92 3.17 1.38", "H 2.65 4.29 1.93", "C 5.04 -0.03 1.29", "N 3.84 0.62 1.79", "C 3.94 1.04 3.17", "H 4.90 -0.33 0.25", "H 5.28 -0.92 1.88", "H 5.90 0.65 1.35", "H 4.08 0.18 3.84", "H 4.79 1.72 3.32", "H 3.03 1.56 3.48"], "nearest_atoms_of_the_slab": ["H 0.00 0.00 0.00", "H 2.43 5.96 -1.03", "O 3.09 -3.40 -0.90", "H 5.15 5.37 -0.64", "H 0.81 -3.74 -1.03", "O -0.67 -0.05 -0.78", "O 4.68 -1.61 -2.16", "O 1.49 6.11 -1.19", "O 0.93 1.62 -2.16", "O 0.81 4.12 -2.96", "O 4.69 6.19 -0.86", "O 2.08 -1.72 -2.59", "O -0.15 -3.78 -1.13", "O 5.26 2.76 -1.15", "O 3.12 3.04 -2.58", "O 4.51 0.90 -3.01", "Si 3.40 -2.60 -2.28", "H 6.22 2.64 -1.03", "Si -0.35 0.62 -2.20", "Si 0.87 5.70 -2.65", "Si 1.62 2.73 -3.10", "H 3.44 -4.30 -0.80", "Si 5.35 -0.47 -3.11", "O 6.84 -0.13 -2.59", "Si 4.62 2.46 -2.62", "O -1.67 1.47 -2.61", "O -0.65 6.23 -2.63"]}}, "orbital_levels_from_the_vacuum_eV": {"about": "A thin slab's edges differ from a thick crystal's, and may be those of either face. An empty level within 1.2 eV of the vacuum is left out.", "r²SCAN+rVV10": {"free_adsorbate": {"highest_filled": -4.91}, "clean_slab_on_the_mesh": {"highest_filled": -8.39, "lowest_empty": -1.67}, "with_the_adsorbate_on_the_mesh": {"highest_filled": -5.16, "shares_of_those_on_the_adsorbate": [0.97]}}, "HSE06": {"free_adsorbate": {"highest_filled": -5.6}, "clean_slab_on_the_mesh": {"highest_filled": -9.27, "lowest_empty": -1.48}, "with_the_adsorbate_on_the_mesh": {"highest_filled": -5.83, "shares_of_those_on_the_adsorbate": [0.97]}}}, "runs_below": "They are those on the slab with its adsorbate, and any that ran out of memory. The references' had like inputs, and are left out with their warnings. The first steps were stopped after six on purpose, which the DFT code can call a failure.", "run_times": ["relaxations with a learned potential, and not DFT (141 atoms): 28 s on one shared H100.", "search for poses with the learned potential PET-MAD-S 1.6.0 and D3 (141 atoms): 2,985 s on 16 vCPUs (AMD EPYC).", "r²SCAN+rVV10 first steps from several poses in the DFT code, 3 runs (141 atoms): 172 to 542 s each on 8 vCPUs (AMD EPYC, Intel Xeon).", "r²SCAN+rVV10 relaxation, 5 runs (141 atoms): 180 to 628 s each on 8 vCPUs (AMD EPYC).", "r²SCAN+rVV10 single point, 2 runs (141 atoms): 144 to 361 s each on 8 vCPUs (AMD EPYC).", "rev-vdW-DF2 and RPBE single points (141 atoms): 66 s on 8 vCPUs (AMD EPYC).", "HSE06 single point (141 atoms): 22 s on one H200.", "ωB97M-V single point (141 atoms): 21 s on one H100."]}